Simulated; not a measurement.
{"formula": "Na2InSbSe4", "space_group": "P2/m", "property": "orbital make-up of the electronic states", "method": {"name": "r²SCAN+rVV10, with Löwdin's projections of the states", "program": "our DFT code", "known_error": "In our tests on 61 crystals, our DFT code and VASP agreed within 0.05 eV on a centre and 1 point on a share nine times in ten, but another choice of orbitals often changes a share by 10 to 60% of itself, and typically moves a centre by 0.1 eV, or by 0.3 for an early metal's d and 0.7 for a metal's p."}, "notes": ["Our DFT code projects the states on free atoms' orbitals, made orthogonal by Löwdin's method, and our own script averages over energy, so counts and shares are approximate.", "A shell's centre is the mean energy of the middle 80% of its filled states, over all its element's atoms, and its marks are the means around their 10% and 90% points. Its count includes its share of the bonds, so a formally empty shell has one too.", "Energies are from the valence-band top, and states are counted down to −17 eV. A shell may have gaps between its marks, so its centre is a mean and needn't be a level. Weight in a distant band can pull a mark far out, and the centre too.", "The shares of the highest filled and the lowest empty state are means over any states that are degenerate with them. Those within 0.3 eV can differ, since a flatter band nearby can outweigh that state.", "The rest of the states lies in shells that aren't named, such as most elements' outer s, or in no orbital, as between the atoms. Most metals' empty p shells aren't projected on, so their neighbours' counts and shares take in part of that weight.", "These states are calculated without spin–orbit coupling, which would split In 5p, Sb 5p and Se 4p.", "The remaining notes are on the crystal's structure and ground state.", "Without spin–orbit coupling, a narrow gap in r²SCAN+rVV10 of a compound of Sb, Te, Hg or Tl can be too wide as well as too narrow."], "values": {"filled_shells": {"In 5s": {"electrons_per_atom": 1.0, "centre_eV": -6.17, "lower_mark_eV": -12.1, "upper_mark_eV": -4.9}, "In 5p": {"electrons_per_atom": 1.6, "centre_eV": null, "lower_mark_eV": null, "upper_mark_eV": -2.2}, "Sb 5s": {"electrons_per_atom": 2.0, "centre_eV": -7.98, "lower_mark_eV": -12.2, "upper_mark_eV": -0.5}, "Sb 5p": {"electrons_per_atom": 2.3, "centre_eV": null, "lower_mark_eV": null, "upper_mark_eV": -2.5}, "Se 4p": {"electrons_per_atom": 4.8, "centre_eV": -2.52, "lower_mark_eV": -5.0, "upper_mark_eV": -1.0}}, "shares_within_0.3_eV_of_the_valence_band_top_percent": {"Se 4p": 77, "Sb 5s": 19, "Sb 5p": 1, "In 5p": 1, "the rest": 3}, "shares_within_0.3_eV_of_the_conduction_band_bottom_percent": {"In 5s": 44, "Se 4p": 29, "In 5p": 1, "the rest": 27}, "shares_of_the_highest_filled_state_percent": {"Se 4p": 78, "Sb 5s": 19, "the rest": 2}, "shares_of_the_lowest_empty_state_percent": {"In 5s": 46, "Se 4p": 27, "the rest": 27}}, "structure": {"cell": {"a": 6.997, "b": 4.037, "c": 7.332, "beta": 108.55}, "sites": [["Na", "1a", 0, 0, 0], ["Na", "1e", 0.5, 0.5, 0], ["In", "1f", 0, 0.5, 0.5], ["Sb", "1g", 0.5, 0, 0.5], ["Se", "2m", 0.2328, 0, 0.7263], ["Se", "2n", 0.247, 0.5, 0.2666]], "relaxed_in": "r²SCAN+rVV10", "starting_structure": "a calculated one from the Alexandria database"}, "ground_state": {"method": "r²SCAN+rVV10", "program": "our DFT code", "energy_above_hull_meV_per_atom": 21, "magnetic_order": "none"}, "notes_on_the_results": {"notes": ["Part of In 5p lies far down, among the s bands, which pull its lower mark down to −13.2 eV, and can pull its centre too, which comes out at −6.18 eV, so neither is given as a value.", "Part of Sb 5p lies far down, among the s bands, which pull its lower mark down to −10.9 eV, and can pull its centre too, which comes out at −4.38 eV, so neither is given as a value."]}, "run_times": {"this_property": ["Our DFT code, r²SCAN+rVV10 single point with density of states (8 atoms, 175 k-points, 1,008-point k-mesh for the density of states): 40 s on 16 vCPUs (Intel Xeon)."]}}